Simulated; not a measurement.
{"formula": "C8H21O4PS", "space_group": "P-1", "property": "Bader charges", "method": {"name": "r²SCAN+rVV10, with Bader's analysis of the density", "program": "our DFT code", "known_error": "In our tests on over 100 crystals, our DFT code's and VASP's mean charges of an element differed by 0.01 e in the median, and by about 0.3 e at most, in perchlorates, where our DFT code's match a calculation with all the electrons."}, "notes": ["Sites are numbered by element in the order of the structure's list, and are given only where an element's atoms differ by 0.05 e or more.", "A Bader charge is not an oxidation state: in a salt it's usually smaller, and in an alloy it also counts how the atoms share the space.", "Our own script averages the atoms' charges, and gives any maximum of the density on a bond between two like atoms of a non-metal or metalloid to those atoms.", "The remaining notes are on the crystal's structure and ground state.", "In a crystal of molecules, the gap in r²SCAN+rVV10 was typically 35 to 45% narrower than by G₀W₀ in our tests."], "structure": {"cell": {"a": 8.075, "b": 8.851, "c": 9.424, "alpha": 91.01, "beta": 109.32, "gamma": 112.65}, "sites": [["C", "2i", 0.1011, 0.2519, 0.1436], ["C", "2i", 0.0997, 0.3694, 0.4386], ["C", "2i", 0.155, 0.972, 0.7177], ["C", "2i", 0.2231, 0.6861, 0.842], ["C", "2i", 0.2174, 0.4305, 0.1307], ["C", "2i", 0.2755, 0.3372, 0.526], ["C", "2i", 0.2855, 0.0928, 0.8668], ["C", "2i", 0.3795, 0.72, 0.7747], ["H", "2i", 0, 0.1807, 0.0308], ["H", "2i", 0.0056, 0.3479, 0.5042], ["H", "2i", 0.0366, 0.0053, 0.655], ["H", "2i", 0.1256, 0.4961, 0.0884], ["H", "2i", 0.1423, 0.5525, 0.8337], ["H", "2i", 0.1414, 0.4974, 0.417], ["H", "2i", 0.1934, 0.1883, 0.1951], ["H", "2i", 0.2343, 0.9715, 0.6434], ["H", "2i", 0.2042, 0.0998, 0.9369], ["H", "2i", 0.2356, 0.2092, 0.5445], ["H", "2i", 0.2827, 0.7423, 0.9622], ["H", "2i", 0.2882, 0.4303, 0.0501], ["H", "2i", 0.319, 0.669, 0.6536], ["H", "2i", 0.3265, 0.5022, 0.2402], ["H", "2i", 0.354, 0.2166, 0.8419], ["H", "2i", 0.3517, 0.417, 0.6371], ["H", "2i", 0.3756, 0.3632, 0.466], ["H", "2i", 0.3991, 0.0566, 0.9329], ["H", "2i", 0.4681, 0.8524, 0.7883], ["H", "2i", 0.4744, 0.6619, 0.8334], ["H", "2i", 0.5, 0.8567, 0.4874], ["P", "2i", 0.0449, 0.7608, 0.7444], ["O", "2i", 0.0506, 0.7292, 0.268], ["O", "2i", 0.3112, 0.88, 0.1795], ["O", "2i", 0.289, 1.0064, 0.4001], ["O", "2i", 0.3729, 0.7685, 0.4192], ["S", "2i", 0.2478, 0.8505, 0.3078]], "relaxed_in": "r²SCAN+rVV10", "starting_structure": "a measured one from the Crystallography Open Database"}, "values": {"mean_charges_e": {"C": -0.36, "H": 0.08, "P": 2.74, "O": -1.4, "S": 4.01}, "charges_of_unlike_sites_e": {"C1": -0.7, "C2": -0.72, "C3": -0.71, "C4": -0.72, "C5": -0.01, "C6": 0.0, "C7": 0.01, "C8": -0.03, "H1": 0.09, "H2": 0.09, "H3": 0.09, "H4": 0.03, "H5": 0.09, "H6": 0.09, "H7": 0.08, "H8": 0.08, "H9": 0.02, "H10": 0.04, "H11": 0.1, "H12": 0.02, "H13": 0.03, "H14": 0.03, "H15": 0.03, "H16": 0.02, "H17": 0.02, "H18": 0.03, "H19": 0.07, "H20": 0.01, "H21": 0.66, "O1": -1.42, "O2": -1.42, "O3": -1.42, "O4": -1.33}, "mean_basin_volumes_Å3": {"C": 10.3, "H": 5.9, "P": 6.3, "O": 17.4, "S": 3.8}}, "ground_state": {"method": "r²SCAN+rVV10", "program": "our DFT code", "energy_above_hull_meV_per_atom": 115, "magnetic_order": "none"}, "notes_on_the_results": {"notes": ["The remaining notes are on the crystal's structure and ground state.", "Its volume ends 5% smaller than in the measured structure from which it began. The calculation leaves out thermal and zero-point expansion."]}, "run_times": {"this_property": ["Our DFT code, r²SCAN+rVV10 single point with Bader charges (70 atoms, 80 k-points): 76 s on 16 vCPUs (Intel Xeon)."]}}